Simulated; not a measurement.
{"formula": "Ag8Zn2In", "space_group": "C2/m", "property": "optical response and colour of a metal", "method": {"name": "r²SCAN", "program": "dft", "known_error": "In our tests on 21 metals, its reflectance near 633 nm missed the measured one by 4 percentage points in the median, but by 19 to 28 in copper, TiN and AuAl₂, and in an earlier test by 38 in VN."}, "notes": ["The spectrum is that of independent particles, without local fields or spin–orbit coupling. The free electrons' damping isn't calculated, but taken as 0.1 eV. The transitions between bands are smeared by 0.1 eV, and their lifetimes, which would smooth peaks and dips, are left out.", "A reflectance is a flat surface's at normal incidence, and the colour is that of its mirror reflection in daylight. They and ε are means over polarisations. The film is free-standing and has that mean ε, and the sunlight is AM1.5G. The sphere is far smaller than the wavelength, and a value for a range is a mean over photon energy.", "r²SCAN puts the filled d bands of Ag too high, so any transitions from them begin too low, in a true metal by some tenths of an eV.", "The lowest plasmon is taken as the first energy at which ε₁ rises through zero with an ε₂ under 2, or under 5 if that zero is sharp."], "structure": {"cell": {"a": 14.619, "b": 4.106, "c": 6.561, "beta": 107.3}, "sites": [["Ag", "4i", 0.0989, 0, 0.4635], ["Ag", "4i", 0.1826, 0, 0.9197], ["Ag", "4i", 0.3534, 0, 0.7932], ["Ag", "4i", 0.453, 0, 0.2756], ["Zn", "4i", 0.2768, 0, 0.3559], ["In", "2a", 0, 0, 0]], "relaxed_in": "r²SCAN", "starting_structure": "a calculated one from the Alexandria database"}, "values": {"unscreened_plasma_energy_of_free_electrons_eV": 7.9, "least_unscreened_plasma_energy_over_polarisations_eV": 7.44, "polarisation_of_plasmon_and_onset": "in the direction in which the crystal conducts best", "lowest_plasmon_eV": null, "interband_onset_eV": null, "reflectance_percent": {"450 nm": 67, "550 nm": 74, "633 nm": 86, "650 nm": 87}, "permittivity_at_633_nm": {"ε1": -16, "ε2": 5.7}, "interband_ε2": {"0.5 eV": 77, "0.75 eV": 48, "1 eV": 21, "1.25 eV": 9.1, "1.5 eV": 5.4, "2 eV": 5.0, "3 eV": 5.9, "5 eV": 3.2}, "plasmonic_quality_−ε1/ε2_at_633_nm": 2.9, "colour_CIELAB": {"L*": 90, "a*": 4, "b*": 7, "C*": 8}, "sunlight_absorbed_by_an_opaque_piece_percent": 15, "daylight_through_a_10_nm_film_percent": 40, "width_of_hyperbolic_range_eV": 0.0, "absorption_of_a_small_sphere_in_water_um2_per_um3": {"400 to 700 nm": 22, "700 to 1350 nm": 1.0}, "mean_interband_ε2_from_800_to_2500_nm": 28}, "ground_state": {"method": "r²SCAN", "program": "dft", "energy_above_hull_meV_per_atom": 13, "magnetic_order": "none"}, "notes_on_the_results": {"notes": ["The free electrons' plasma energy is 7.90 eV (8.4 at 33° from a, 7.8 along b and 7.4 at 15° from c). The plasmon is given for light polarised in the direction in which the crystal conducts best. That polarisation's ε₁ first rises through zero at 7.25 eV, but with an ε₂ of 2.2 that is too damped to count as a plasmon. With such a loss a zero counts only if its width is under a fifth of its energy, and this one's width is more than that energy. That polarisation has no plasmon up to 22 eV.", "Up to 8 eV, the mean ε₂ of the transitions between bands has a local peak of 6.8 at 2.4 eV. For light polarised in the direction in which the crystal conducts best, the ε₂ of the transitions between bands is already over 1 at 0.3 eV, the lowest energy that is looked at, so no onset is given.", "The absorption of a small sphere of it in water has no strong, clear peak between 0.5 and 5 eV, but rises to 123 μm² per μm³ by 5 eV. The sphere's plasmon needs ε₁ near −3.5 and a small ε₂.", "From 7.21 eV to 7.43 eV, ε₁ is negative for one polarisation and positive for another. But to count as hyperbolic it has to be larger in size than ε₂ in both, and no such range is 0.05 eV wide. Within that stretch it comes nearest at 7.33 eV, where ε is −0.06 + 2.3i at 34° from a and 0.06 + 2.2i at 51° from c."]}, "run_times": {"this_property": ["r²SCAN single point with independent-particle optics (11 atoms, 360 k-points, 180-point k-mesh for the optics, 153 bands, k·p interpolation between the k-points): 59 s on 16 vCPUs (AMD EPYC)."]}}